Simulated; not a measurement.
{"formula": "Ce2WC2", "space_group": "P4_2/mnm", "property": "plasma frequency and Fermi velocity", "method": {"name": "r²SCAN", "program": "The DFT code and BoltzTraP2 26.3.1", "known_error": "In our tests on 28 metals, its plasma frequencies missed the measured ones by 13% in the median and were mostly too high, most of all in the magnets Fe and FeSn, at 1.7 and 2.6 times the measured."}, "notes": ["BoltzTraP2 interpolated the bands from 168 irreducible k-points. The sums over the Fermi surface are at 300 K, without spin–orbit coupling. The plasma frequency is Drude's, unscreened. All electrons are taken to have one mean free path λ, which isn't calculated. Correlations that make electrons heavier are left out.", "These are the figures of the magnetic order that is given, and can change much with that order.", "Where Ce's 4f states lie at the Fermi level, their correlation can make the real velocity and plasma frequency far lower.", "The remaining notes are on the crystal's structure and ground state.", "r²SCAN leaves the 4f electron of trivalent Ce at the Fermi level, which can make an insulator a metal. A partly filled 4f shell has several states in r²SCAN, and a calculation can end in one that is up to 0.1 eV per atom above the lowest."], "caution": "The crystal's structure or ground state is in some doubt; see the notes after the results.", "structure": {"cell": {"a": 5.656, "c": 10.497}, "sites": [["Ce", "8j", 0.1866, 0.1866, 0.3432], ["W", "4f", 0.1792, 0.1792, 0], ["C", "4c", 0, 0.5, 0], ["C", "4e", 0, 0, 0.1431]], "relaxed_in": "r²SCAN", "starting_structure": "a calculated one from the Materials Project"}, "values": {"plasma_frequency_eV": 1.15, "rms_fermi_velocity_1e5_m_per_s": 0.95, "resistivity_times_mean_free_path_1e-16_ohm_m2": 38.5, "lowest_plasma_frequency_eV": 0.62, "highest_plasma_frequency_eV": 1.34, "resistivity_times_mean_free_path_along_best_axis_1e-16_ohm_m2": 28.9, "resistivity_times_mean_free_path_along_worst_axis_1e-16_ohm_m2": 114}, "ground_state": {"method": "r²SCAN", "program": "dft", "energy_above_hull_meV_per_atom": 0, "magnetic_order": "antiferromagnetic", "kind_of_order_is_decided_in_this_method": false}, "notes_on_the_results": {"notes": ["The plasma frequency is 1.34 eV in the ab plane and 0.62 along c, with a root mean square of 1.15. On their own k-mesh, these sums have 0.94 states per eV and atom at the Fermi level.", "The resistivity times λ is 28.9 × 10⁻¹⁶ Ω m² in the ab plane and 114 along c, with a harmonic mean of 38.5.", "The remaining notes are on the crystal's structure and ground state.", "The magnetic order is undecided, since the lowest states are too close to rank with confidence. DFT often gives a metal weak moments that the real one lacks, so this one's may not be real."]}, "run_times": {"this_property": ["r²SCAN single point with band energies, 5 runs (20 atoms, 294 k-points, spin-polarised): from 2.7 min (bands at 75 k-points) to 6.3 min (bands at 320 k-points) on 16 vCPUs (AMD EPYC), summing to 21 min.", "BoltzTraP2, band interpolation and Boltzmann transport, 3 runs (20 atoms): from 5 s (32 bands, 32 irreducible k-points) to 6 s (34 bands, 168 irreducible k-points) on 4 vCPUs (AMD EPYC), summing to 16 s.", "Together these used 5.5 vCPU-hours."]}}